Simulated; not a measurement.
{"material": "amorphous In₆₀Al₄₀ oxide", "nominal_atomic_percent": {"Al": 16.0, "In": 24.0, "O": 60.0}, "how_its_cells_were_made": "The learned potential PET-MAD-S 1.6 cooled 6 melts of about 100 atoms (starting temperature 3200 to 3800 K) at 70 to 83 K/ps, with its pressure corrected to DFT's, to 45% of their starting temperature, and then to 300 K in a few ps. VASP, in r²SCAN+rVV10 without spin, then relaxed each glass's atoms and volume at 0 K. Springs kept the hot anions from pairing. So fast a quench leaves more disorder than a real glass has, and the composition may really crystallise or unmix.", "cell": "Number 1 of 6. One cell's values scatter about the glass's.", "atoms_in_the_cell": {"Al": 16, "In": 24, "O": 60}, "structure": {"method": "A learned potential's quench, last relaxed in r²SCAN+rVV10 by our DFT code.", "cubic_cell_side_angstrom": 10.794, "positions_angstrom": {"Al": [[9.13, 0.6, 10.48], [1.89, 0.13, 8.91], [7.99, 1.54, 2.4], [5.46, 3.3, 8.02], [0.76, 4.66, 1.97], [3.73, 4.56, 1.5], [6.65, 3.9, 3.09], [3.23, 9.92, 1.2], [0.89, 8.9, 3.18], [3.02, 0.04, 4.07], [4.16, 0.81, 6.67], [6.44, 5.93, 8.69], [7.37, 8.79, 9.66], [5.89, 9.81, 2.44], [1.17, 7.49, 8.62], [9.34, 5.14, 7.93]], "In": [[6.8, 6.97, 3.87], [2.99, 6.58, 3.91], [4.18, 8.61, 8.98], [9.96, 5.96, 10.51], [1.02, 4.29, 5.92], [10.5, 2.44, 3.79], [10.34, 1.71, 7.31], [1.99, 3.73, 9.6], [5.09, 9.04, 5.54], [1.23, 9.34, 6.24], [8.59, 7.75, 6.57], [10.07, 6.51, 3.69], [7.94, 3.13, 5.73], [4.31, 3.53, 5.01], [3.37, 6.09, 7.25], [4.78, 0.71, 10.0], [6.41, 6.56, 0.73], [2.51, 7.04, 0.47], [7.72, 3.11, 9.9], [9.85, 8.83, 0.68], [7.42, 0.19, 7.6], [4.41, 1.86, 2.24], [8.77, 10.16, 4.35], [1.29, 1.39, 0.81]], "O": [[9.98, 8.99, 5.61], [2.96, 5.06, 5.35], [7.84, 6.02, 7.62], [8.19, 9.08, 8.09], [0.74, 2.25, 5.57], [10.41, 6.51, 8.25], [2.7, 6.65, 9.19], [3.27, 3.07, 0.64], [2.04, 4.4, 7.71], [6.1, 7.47, 9.51], [6.01, 10.05, 9.17], [0.31, 4.61, 3.95], [6.46, 8.19, 2.13], [10.68, 10.75, 0.2], [7.15, 3.06, 7.64], [7.19, 8.72, 5.12], [9.76, 3.93, 6.69], [4.39, 5.92, 0.71], [0.71, 0.08, 7.55], [1.35, 10.18, 4.23], [2.7, 0.15, 10.6], [9.46, 4.23, 9.43], [3.55, 0.52, 8.29], [3.95, 8.61, 0.23], [9.97, 8.64, 2.76], [6.89, 5.0, 10.13], [7.19, 0.03, 3.04], [4.46, 9.77, 3.54], [8.83, 1.26, 8.86], [5.61, 2.5, 9.6], [4.64, 7.81, 7.16], [10.14, 5.73, 1.79], [8.52, 6.32, 4.95], [8.52, 1.91, 0.68], [0.52, 7.65, 10.44], [2.66, 0.54, 2.3], [2.36, 5.47, 2.26], [7.03, 5.47, 2.44], [3.86, 1.63, 4.33], [1.15, 7.41, 4.09], [1.63, 7.36, 6.81], [4.82, 7.11, 4.52], [5.76, 0.14, 6.39], [2.03, 8.72, 1.87], [1.13, 4.96, 0.16], [6.3, 4.04, 4.85], [8.16, 9.97, 10.77], [3.25, 10.31, 5.83], [4.38, 2.57, 6.86], [5.1, 5.03, 7.97], [8.35, 3.01, 3.59], [8.41, 7.44, 10.68], [9.6, 0.77, 3.01], [1.13, 1.86, 9.41], [8.66, 1.07, 6.01], [4.99, 0.02, 1.22], [6.42, 2.44, 2.11], [2.02, 9.12, 8.71], [0.67, 2.9, 2.0], [4.6, 3.99, 2.91]]}}, "density": {"method": "The volume that VASP's r²SCAN+rVV10 gave after the learned potential's quench.", "known_error": "It was 4% from the measured density (root mean square) in 45 oxide glasses and dense films.", "g_per_cm3": 5.48}, "thermal_conductivity": {"method": "Calculated by the harmonic theory of Allen and Feldman, in r²SCAN+rVV10 without spin, by our plane-wave PAW DFT code. That relaxed the cell's atoms again at its volume, to 0.003 eV/Å, and found its force constants by perturbation theory, at 500 eV and Γ. They were interpolated to 4×4×4 wavevectors, with the long-ranged forces of the Born charges. A mode's diffusivity sums its couplings to the others by the heat flux, and we gave that sum's delta function a Gaussian's standard deviation of 1.2 meV, which is four spacings of the lower half of the modes. The modes have Bose–Einstein statistics, and the structure is frozen at every temperature. Anharmonicity, the long free paths of sound waves, any electrons' heat and a film's interfaces are left out.", "known_error": "It usually reads low, and it failed its check on films. For about 55 bulk oxide glasses at room temperature, it gave a median 0.8 of the measured value, and 0.65 to 1.1 for eight in ten. About a quarter of those were measured as diffusivities, which we multiplied by our own heat capacities. For 19 oxide and nitride films the median was 0.8 too, but that range was 0.5 to 1.6, and it predicted the changes between one laboratory's films no better than assuming none. In–Zn and In–Ga–Zn oxides read 0.45 to 0.75, and no oxide of Hf or Zr could be checked. Other temperatures are nearly unchecked, and the cold values can be much lower still, as Si₃N₄'s was at 100 K.", "at_300_k_w_per_m_k": 0.756, "along_x_y_and_z_at_300_k_w_per_m_k": [0.726, 0.763, 0.78], "by_temperature_w_per_m_k": {"100 K": 0.387, "150 K": 0.526, "200 K": 0.629, "250 K": 0.703, "300 K": 0.756, "400 K": 0.823, "500 K": 0.861, "600 K": 0.884}}, "dielectric_response": {"method": "Perturbation theory in r²SCAN+rVV10 by our DFT code, on a shifted 2×2×2 mesh, with the ions' part from the harmonic modes at Γ. One soft mode can dominate that part in a cell.", "known_error": "These weren't themselves checked against measurements. In 356 oxide cells both constants were a median 2% above those of a method in VASP, whose static constant erred by about 25% against measured oxides. That one was 1.6 to 1.8 times too high for five of nine films with much La or Zr, and only 0.4 to 0.6 of the four highest measured constants, those of Nb₂O₅, SrTa₂O₆, LaLuO₃ and a bismuth borate.", "electronic_dielectric_constant": 3.76, "static_dielectric_constant": 13.7, "mean_born_charges_e": {"Al": 2.75, "In": 3.21, "O": -2.02}}, "run_times": ["r²SCAN+rVV10 relaxation, perturbation theory with a field and Allen–Feldman sums in our DFT code (100 atoms): 518 s on 16 vCPUs (AMD EPYC)."]}